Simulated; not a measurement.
{"formula": "In2O3", "space_group": "Ia-3", "property": "the elastic constants, and the bulk, shear and Young's moduli", "method": {"name": "small strains, starting from the crystal as relaxed in BLYP", "program": "our DFT code", "run_in": "BLYP", "as_run": ["Our DFT code strained the relaxed crystal, in BLYP."], "in_general": "The cell is strained slightly along each independent direction, its atoms are relaxed, and the elastic constants are read from the stresses, in the ground state's own method and magnetic order. The moduli are Hill's means for a dense polycrystal at 0 K. They say how a perfect crystal gives at first, and nothing of when it yields or breaks. Our DFT code, VASP or ABINIT gives the forces and stresses, and our own scripts fit the constants to them. Outside our DFT code they also relax the atoms, and they correct VASP's stress for its cutoff."}, "notes": ["Our DFT code strained the relaxed crystal, in BLYP."], "values": {"bulk_modulus_in_GPa": 131, "shear_modulus_in_GPa": 55, "Young's_modulus_in_GPa": 146}, "structure": {"cell": {"a": 10.4}, "sites": [["In", "8a", 0, 0, 0], ["In", "24d", 0.283, 0, 0.25], ["O", "48e", 0.0956, 0.1392, 0.6327]], "relaxed_in": "BLYP", "starting_structure": "a measured one from the Crystallography Open Database"}, "notes_on_the_results": {"notes": ["Elastic constants in GPa (atoms relaxed under strains of about 1%): C₁₁ = 210, C₁₂ = 92.0, C₄₄ = 53.2.", "A polycrystal, by Hill's mean: bulk modulus 131 GPa, shear modulus 55.4 GPa, Young's modulus 146 GPa, Poisson's ratio 0.31."]}, "run_times": {"this_calculation": ["Our DFT code, BLYP relaxation in a fixed cell for the elastic constants, 3 runs (40 atoms, 5×5×5 k-mesh, 4 steps): 25 s to 2.3 min each on 16 vCPUs, summing to 3.8 min."]}}